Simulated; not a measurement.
{"formula": "Ag2HfF6", "space_group": "P-62m", "property": "point defect", "of": {"defect": "Co on Hf's site"}, "method": {"name": "r²SCAN supercell at one k-point, searched from several starting structures in PBEsol, corrected for its size, and set against HSE06's band edges", "program": "VASP 6.6.1, with our DFT code for the band edges and the permittivity, and pydefect 0.10.1 for the correction", "known_error": "Twenty-nine levels of Ti to Cu, nearly all in tetrahedral semiconductors, were 0.2 eV from measured ones on average, but both in gaps of over 3.5 eV were 0.8 too high; formation energies were 0.5 eV off for Schottky and Frenkel pairs, nearly all in halides, and a like calculation of neutral oxygen vacancies was 0.8 eV off."}, "notes": ["Charges from +3 to −3 were calculated, in a supercell of 81 atoms whose images lie 10.2 Å apart. There, at one mean-value k-point, away from Γ, VASP relaxed 41 defect structures with PBEsol, and then, with r²SCAN, the best at each charge that the defect held. A relaxation stops, often at its first step in the second functional, once it is predicted to gain under 4 meV more in the first or 8 meV in the second, and that gain is counted. One that runs out of steps may have up to 50 meV left. The size correction (after Kumagai and Oba) uses a static permittivity of 7.4 to 13.4 by axis.", "The band edges are HSE06's, by our DFT code, 4.6 eV apart. Aligned by the mean electrostatic potential, HSE06's valence-band top lies 1.08 eV below r²SCAN's, and its conduction-band bottom 0.55 eV above r²SCAN's, whose gap is 2.93 eV with the supercell's settings. These values leave out spin–orbit coupling, which narrows the ground state's gap by 0.21 eV. Unless it is said below, a deep level stays put while those edges move, so its depth changes by that edge's shift.", "Only the nearest neighbours are listed, so longer bonds may be left out.", "The remaining notes are on the crystal's structure and ground state.", "r²SCAN puts Cu's and Ag's filled d levels too high, so such a compound's gap is typically 1 to 2 eV too narrow, and can close.", "With spin–orbit coupling a gap in r²SCAN is usually too narrow, so it needn't be nearer the real one than the gap without."], "caution": "Some of these results are doubtful; see the notes after them.", "values": {"stable_charges": null, "transition_levels": null}, "structure": {"cell": {"a": 6.143, "c": 3.411}, "sites": [["Ag", "2c", "1/3", "2/3", 0], ["Hf", "1b", 0, 0, 0.5], ["F", "3f", 0.2279, 0, 0], ["F", "3g", 0.664, 0, 0.5]], "relaxed_in": "r²SCAN", "starting_structure": "a calculated one, made by putting other elements into a structure from the Materials Project or the Crystallography Open Database and relaxing it with the learned potential PET-OMat"}, "ground_state": {"method": "r²SCAN", "program": "our DFT code", "energy_above_hull_meV_per_atom": 15, "magnetic_order": "none"}, "notes_on_the_results": {"notes": ["The defect's levels aren't settled, since at a charge of +3, +1 and −3 a run didn't finish or didn't settle.", "The study goes on without counting those runs of the defect, so none of the numbers below is settled. That leaves no calculated state at a charge of +3, though one there may be stable. It may lie far lower, so any formation energy below may be far too high, and any charge beyond those that were calculated is a guess. As the Fermi level rises through the gap, the defect's charge goes from +1 to 0, then −1, then −2. (+1/0) lies 0.90 eV above the valence-band top and 3.67 eV below the conduction-band bottom. (0/−1) lies 1.06 eV above the valence-band top and 3.50 eV below the conduction-band bottom. (−1/−2) lies 2.28 eV above the valence-band top and 2.29 eV below the conduction-band bottom.", "At a charge of −1, with four unpaired electrons and 79% of the atoms' spin on one Co, it has 7 F at 1.85 to 2.25 Å, where Hf had 9 F at 2.06 to 2.21 Å (of which 2 F are now 2.99 Å away). At a charge of −2, with three unpaired electrons and 93% of the atoms' spin on one Co, it has 6 F at 1.98 to 2.23 Å, where Hf had 9 F at 2.06 to 2.21 Å (of which 3 F are now 2.93 to 3.18 Å away), and lies 0.5 Å off the site. At a charge of 0, with one unpaired electron and 52% of the atoms' spin on three Ag and one F, it has 6 F at 1.82 to 1.88 Å, where Hf had 9 F at 2.06 to 2.21 Å (of which 3 F are now 3.45 to 3.52 Å away), and lies 0.7 Å off the site, and 4 F atoms have moved 0.7 to 0.9 Å off their sites. At a charge of +1, it has 6 F at 1.80 to 1.87 Å, where Hf had 9 F at 2.06 to 2.21 Å (of which 3 F are now 3.50 to 3.55 Å away), and lies 0.8 Å off the site, and 6 F atoms have moved 0.7 to 0.9 Å off their sites.", "Formation energy, not settled: 0.73 eV with the Fermi level in mid-gap (1.06 eV at the valence-band top and −3.83 eV at the conduction-band bottom), under the conditions of growth that favour the defect most, with chemical potentials, counted from the elements at 0 K, of −3.93 eV for Co and −13.69 eV for Hf, in equilibrium with solid AgF from our own calculations, solid Ag₇Hf₆F₃₁ (structure by analogy), solid Ag₃F₄ (structure by analogy) and solid Ag₃CoF₆ from Alexandria. Where the energy is below zero, the defect would form until it had moved the Fermi level. These energies put the crystal 7 meV per atom above its competing phases of other formulas, which is within the functional's error, so it is taken as level with them, which narrows the chemical potentials' range or fixes them.", "At a charge of −1 the defect can capture an electron from the conduction-band bottom, which frees 2.29 eV. Its luminescence isn't settled, since its levels aren't, so these numbers are only for information. The atoms then move, by 9.3 amu^½ Å in mass-weighted distance, and give 1.14 eV to phonons, so the emission peaks at 1.15 eV. Of that relaxation, 0.42 eV is the correction for the cell's size, mostly for the ions' polarisation beyond it. The motion and its forces are only those within the cell. By the forces that set off that motion, the phonons' mean energy is 49 meV, and so the Huang–Rhys factor is 23. That makes the band 0.56 eV wide at half its height in the cold, and 0.65 eV at 300 K. The two states' parabolas cross 0.29 eV up, which is the classical barrier to capture without light. Any error in HSE06's gap passes into these energies.", "At a charge of +3, +2, +1, 0 and −3 at least one starting structure didn't settle, or rearranged the whole cell, and is left out. Where Co has a partly filled d or f shell, its levels are less sure, since r²SCAN misplaces such a shell. At a charge of −3 a state with four unpaired electrons lay lowest in PBEsol, but had some of its charge in a band. So the one that was kept, with two unpaired electrons, may be an excited state, and that charge more stable than it seems.", "The remaining notes are on the crystal's structure and ground state.", "The crystal lies 15 meV per atom above another structure of this formula, one built by analogy with a form of K₂HfF₆, in space group C2/c."]}, "run_times": {"this_property": ["Our DFT code, r²SCAN single point (9 atoms, 112 k-points): 7 s on 4 vCPUs (Intel Xeon 6975P-C).", "Our DFT code, HSE06 single point with band energies (9 atoms, 54 k-points, bands at 1 k-point): 14 s on 16 vCPUs (AMD EPYC).", "Our DFT code, r²SCAN single point with band energies (9 atoms, 225 k-points, bands at 4 k-points): 7 s on 4 vCPUs (Intel Xeon 6975P-C).", "Our DFT code, r²SCAN DFPT Γ-point phonons, permittivity and Born charges with their ground state (9 atoms, 112 k-points, further k-points of its own for the field's response): 44 s on 4 vCPUs (AMD EPYC).", "pydefect, finite-size charge corrections, 38 runs: 2 to 4 s each on 4 vCPUs, summing to 90 s.", "Its runs, timed or not, include those on the perfect crystal, and any on an element, but not those behind its hull of competing phases."]}}